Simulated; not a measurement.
{"formula": "CaBi2TiO6", "space_group": "R3", "property": "piezoelectric response", "method": {"name": "r²SCAN, from the Berry phases and stresses of strained cells, the Born charges and the vibrations at Γ, at 0 K", "program": "dft", "known_error": "In our tests of r²SCAN on three crystals like wurtzite, d₃₃ was 2 to 20% from the measured one, and a soft crystal's coefficients, or those whose electrons' and atoms' parts largely cancel, can be much further off."}, "notes": ["The coefficients are the independent ones of one domain, in Voigt's notation, with x along a and y in the plane of a and b. e is for a held strain, and d for a free crystal. Both change sign in the inverted crystal.", "The values leave out spin–orbit coupling.", "The remaining notes are on the crystal's structure and ground state.", "With spin–orbit coupling a gap in r²SCAN is usually too narrow, so it needn't be nearer the real one than the gap without."], "structure": {"cell": {"a": 5.793, "c": 14.543}, "sites": [["Ca", "3a", 0, 0, 0], ["Bi", "3a", 0, 0, 0.2214], ["Bi", "3a", 0, 0, 0.7144], ["Ti", "3a", 0, 0, 0.5031], ["O", "9b", 0.031, 0.7545, 0.6047], ["O", "9b", 0.0951, 0.3396, 0.1125]], "relaxed_in": "r²SCAN", "starting_structure": "a calculated one from the Alexandria database"}, "values": {"largest_longitudinal_e_C_per_m2": 4.09, "largest_longitudinal_d_pC_per_N": 152, "largest_shear_d_pC_per_N": 303, "size_of_hydrostatic_d_pC_per_N": 34.0, "largest_longitudinal_g_mV_m_per_N": 127, "largest_thickness_coupling_k2_percent": 34.5, "largest_shear_thickness_coupling_k2_percent": 62.4, "largest_clamped_film_e31f_C_per_m2": 5.86, "largest_harvesting_figure_GPa": 65.0, "e_C_per_m2": {"e11": -0.57, "e14": -1.39, "e15": -1.8, "e22": -2.29, "e31": -2.36, "e33": -2.59}, "d_pC_per_N": {"d11": -39.1, "d14": -135, "d15": -144, "d22": -121, "d31": -5.1, "d33": -23.8}, "elastic_constants_GPa": {"C11": 166, "C12": 125, "C13": 36.7, "C33": 93.2, "C44": 30.4, "C14": 6.4, "C15": -13.2}}, "ground_state": {"method": "r²SCAN", "program": "dft", "energy_above_hull_meV_per_atom": 64, "magnetic_order": "none"}, "notes_on_the_results": {"notes": ["The longitudinal e is largest in size along (x, y, z) = (−0.07, 0.85, 0.53), at −4.09 C/m². Of that, +0.12 comes from the electrons with the atoms held, and −4.21 from the atoms' shifts.", "A plate's most nearly longitudinal thickness vibration has a coupling k² of up to 34.5%, with the plate's normal along (x, y, z) = (−0.10, 0.62, 0.78). Along it, the static permittivity with the cell held is 29.7, and the stiffness against stretching is 97 GPa. A shear thickness vibration's k² is up to 62.4%, with the normal along (x, y, z) = (0.31, 0.94, 0.12). Its motion is along (x, y, z) = (0.89, −0.19, −0.43), with an e of 2.73 C/m² in size and a stiffness at zero field of 12.4 GPa. The static permittivity along that normal is 41.0.", "In a film that its substrate holds in the plane, the transverse coefficient e₃₁,f, which is the charge on its faces for a stretch in the plane, is up to 5.86 C/m² in size, with the film's normal along (x, y, z) = (0.75, 0.66, 0.00). With that normal, e₃₁,f is −5.85 C/m² for a stretch along (x, y, z) = (−0.63, 0.71, 0.32), against −0.09 for one across that. Of the −5.85, −0.02 comes from the electrons with the atoms held, and −5.83 from the atoms' shifts. The harvesting figure e₃₁,f²/ε is up to 65.0 GPa, with the normal along (x, y, z) = (0.77, 0.64, 0.00), where the film's relative permittivity is 59.5.", "In size, the largest longitudinal d is 152 pC/N, along (x, y, z) = (−0.10, 0.95, 0.31). The largest voltage coefficient g of a plate with electrodes on its faces, which is d over the free crystal's permittivity, both along its normal, is 127 mV m/N, along (x, y, z) = (−0.08, 0.79, 0.61). The largest shear coefficient of any cut is 303 pC/N in size, with the field along (x, y, z) = (0.43, 0.89, 0.17), and the shear in a plane that contains the field. The hydrostatic coefficient, which is the polarisation that an equal pressure on all sides gives, is 34.0 pC/N in size. For a field along the polar axis, in whichever sense gives the larger result, the least of the three principal strain coefficients is 5.1 pC/N, so the crystal swells in every direction.", "The remaining notes are on the crystal's structure and ground state.", "Without spin–orbit coupling, a wide gap in r²SCAN of an oxide of Bi is typically within about 10% of the measured edge of absorption."]}, "run_times": {"this_property": ["r²SCAN DFPT Γ-point phonons, permittivity and Born charges with their ground state (10 atoms, 4×4×4 k-mesh, further k-points of its own for the field's response): 33 s on 16 vCPUs (Intel Xeon).", "r²SCAN single point with Berry-phase polarisation, 5 runs (10 atoms, 5×5×5 k-mesh): 7 to 28 s each on 4 vCPUs, summing to 89 s.", "Together these used 15 vCPU-minutes."]}}